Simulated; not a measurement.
{"formula": "Bi12SiO20", "space_group": "I23", "property": "lattice thermal conductivity", "of": {"temperature_K": 300}, "method": {"name": "the phonons' Boltzmann equation with three-phonon, four-phonon and isotope scattering, and wave-like tunnelling between branches, on forces from r²SCAN", "program": "The DFT code, phono3py 4.13 and FourPhonon 1.3, with our own scripts for the force constants", "known_error": "In our test of r²SCAN near 300 K on 7 crystals with such strongly damped phonons, it was typically a factor of 1.4 from the measured value, and mostly too low."}, "notes": ["The conductivity is a mean over directions, for the perfect lattice as it is at 0 K, whether or not that survives to this temperature.", "The force constants were fitted to the forces in 44 randomly displaced supercells, with Born charges found by perturbation theory with r²SCAN.", "The strongest bonds set the cubic forces' share, which says little of a loosely held atom.", "The carriers' medians are weighted by the heat that each mode carries, and that of the free path needn't be the product of the other two. These medians follow whichever modes still carry the heat, so more scattering can raise them.", "Branches are counted from the lowest at each wavevector.", "The phonons' mesh has 125 wavevectors, and a listed mode's share of the heat is that of all its equivalent wavevectors together. The modes nearest Γ also stand for the longer waves that the mesh misses, so their shares, and those of the lowest frequencies, depend on the mesh. The four-phonon rates are sampled at random, so the lifetime and share of a mode that is scattered mostly that way can be far off.", "Tunnelling between branches is in the conductivity, and is left out of the shares of the heat and of the medians. Tunnelling isn't calculated again for any figure in grains, with one isotope or without four-phonon scattering.", "The grains' walls are taken to scatter every phonon.", "Wavevectors q are in the reciprocal axes of the conventional cell.", "The vibrations are calculated without spin–orbit coupling, which can shift them with such heavy atoms.", "The remaining notes are on the crystal's structure and ground state.", "With spin–orbit coupling a gap in r²SCAN is usually too narrow, so it needn't be nearer the real one than the gap without."], "caution": "Some of these results are doubtful; see the notes after them.", "structure": {"cell": {"a": 10.147}, "sites": [["Bi", "24f", 0.0162, 0.1759, 0.3178], ["Si", "2a", 0, 0, 0], ["O", "8c", 0.1972, 0.1972, 0.1972], ["O", "8c", 0.4061, 0.4061, 0.4061], ["O", "24f", 0.0136, 0.3667, 0.7503]], "relaxed_in": "r²SCAN", "starting_structure": "a measured one from the Crystallography Open Database"}, "values": {"conductivity_W_per_m_K": 0.82, "isotopically_pure_conductivity_W_per_m_K": 0.82, "conductivity_in_100_nm_grains_W_per_m_K": 0.8, "lattice_thermal_diffusivity_mm2_per_s": 0.38, "isochoric_heat_capacity_MJ_per_m3_K": 2.16, "heat_carriers": {"median_free_path_nm": 2.6, "median_speed_km_per_s": 1.3, "median_lifetime_ps": 2.5, "percent_of_heat_capacity_that_carries_half_the_heat": 1.1}, "frequency_below_which_heat_is_carried_cm-1": {"50%": 30, "90%": 263}, "percent_of_heat_by_frequency_cm-1": {"0 to 50": 59, "50 to 100": 14, "100 to 150": 7, "150 to 200": 4, "200 to 250": 5, "250 to 300": 3, "300 to 350": 2, "350 to 400": 1, "400 to 450": 0, "450 to 500": 2, "over 500": 4}, "percent_of_heat_by_branch": {"1": 21, "2": 20, "3": 12, "4": 1, "5": 1, "6": 3, "7 to 99": 42}, "modes_that_carry_the_most_heat": [{"branch": 1, "at": "q = (1/5, 1/5, 0)", "equivalent_wavevectors": 12, "frequency_cm-1": 16, "speed_km_per_s": 1.6, "lifetime_ps": 12, "percent_of_heat": 14.2}, {"branch": 2, "at": "q = (1/5, 1/5, 0)", "equivalent_wavevectors": 12, "frequency_cm-1": 20, "speed_km_per_s": 1.9, "lifetime_ps": 7.2, "percent_of_heat": 12.9}, {"branch": 3, "at": "q = (1/5, 1/5, 0)", "equivalent_wavevectors": 12, "frequency_cm-1": 30, "speed_km_per_s": 2.8, "lifetime_ps": 2.5, "percent_of_heat": 9.5}, {"branch": 1, "at": "q = (2/5, 1/5, 1/5)", "equivalent_wavevectors": 24, "frequency_cm-1": 27, "speed_km_per_s": 1.2, "lifetime_ps": 3.9, "percent_of_heat": 4.2}, {"branch": 2, "at": "q = (2/5, 1/5, 1/5)", "equivalent_wavevectors": 24, "frequency_cm-1": 29, "speed_km_per_s": 1.3, "lifetime_ps": 3.4, "percent_of_heat": 4.0}, {"branch": 2, "at": "q = (2/5, 0, 0)", "equivalent_wavevectors": 6, "frequency_cm-1": 22, "speed_km_per_s": 1.5, "lifetime_ps": 4.9, "percent_of_heat": 2.2}, {"branch": 6, "at": "q = (2/5, 0, 0)", "equivalent_wavevectors": 6, "frequency_cm-1": 45, "speed_km_per_s": 1.8, "lifetime_ps": 3.2, "percent_of_heat": 2.0}, {"branch": 1, "at": "q = (2/5, 2/5, 0)", "equivalent_wavevectors": 12, "frequency_cm-1": 28, "speed_km_per_s": 1.1, "lifetime_ps": 2.4, "percent_of_heat": 0.9}], "heat_capacity_weighted_anharmonic_linewidth_percent_of_frequency": 7.2, "cubic_forces_at_classical_thermal_displacements_percent_of_harmonic": 16, "four_phonon_percent_of_heat_carrying_phonons_scattering": 36, "tunnelling_percent_of_conductivity": 64}, "ground_state": {"method": "r²SCAN", "program": "dft", "energy_above_hull_meV_per_atom": 0, "magnetic_order": "none"}, "notes_on_the_results": {"notes": ["The conductivity would be 25% higher without four-phonon scattering, and unchanged in the relaxation-time approximation.", "Our own correction for the longest sound waves, which phono3py's mesh samples poorly, gives 6% of the conductivity.", "At 300 K its phonons are strongly damped. Heat then also shifts their frequencies, which is left out, and can change the value by a third or more.", "A separate calculation of its harmonic spectrum, by frozen waves, found no imaginary mode at its own wavevectors.", "The remaining notes are on the crystal's structure and ground state.", "The ground state's band edges weren't searched for again with spin–orbit coupling, so its gap with that may be too wide.", "Without spin–orbit coupling, a wide gap in r²SCAN of an oxide of Bi is typically within about 10% of the measured edge of absorption."]}, "run_times": {"this_property": ["Drawing of randomly displaced supercells: 3 s on 4 vCPUs (AMD EPYC).", "r²SCAN single point, 48 runs: from 12 s (99 atoms, 2 k-points) to 55 s (165 atoms, 4 k-points) on 16 vCPUs (AMD EPYC), summing to 24 min.", "r²SCAN DFPT permittivity and Born charges with their ground state (33 atoms, 3×3×3 k-mesh, 3×3×3 k-mesh for the density and further k-points of its own for the field's response): 54 s on 16 vCPUs (AMD EPYC).", "phono3py and FourPhonon, phonon Boltzmann transport with three-phonon scattering and randomly sampled four-phonon processes, after a fit of force constants to given forces (33 atoms, 125 three-phonon q-points): 3.1 min on 16 vCPUs (AMD EPYC).", "Together these used 7.5 vCPU-hours."]}}